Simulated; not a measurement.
{"formula": "BaMg2Bi2", "space_group": "P-3m1", "property": "point defect", "of": {"defect": "interstitial Bi"}, "method": {"name": "r²SCAN+rVV10 supercell at one k-point, searched from several starting structures in PBEsol, corrected for its size, and set against HSE06's band edges", "program": "VASP 6.6.1, with our DFT code for the band edges and the permittivity, and pydefect 0.10.1 for the correction", "known_error": "This sort of defect wasn't checked systematically, but donors' levels deeper than 0.1 eV were 0.4 eV from measured ones on average, and anion vacancies' 0.6 eV; formation energies were 0.5 eV off for Schottky and Frenkel pairs, nearly all in halides, and a like calculation of neutral oxygen vacancies was 0.8 eV off."}, "notes": ["Charges from +3 to −3 were calculated, in a supercell of 50 atoms whose images lie 11.8 Å apart. There, at one mean-value k-point, away from Γ, VASP relaxed 26 defect structures with PBEsol, and then, with r²SCAN+rVV10, the best at each charge that the defect held. A relaxation stops, often at its first step in the second functional, once it is predicted to gain under 4 meV more in the first or 8 meV in the second, and that gain is counted. One that runs out of steps may have up to 50 meV left. The size correction (after Kumagai and Oba) uses a static permittivity of 15.5 to 17.2 by axis.", "The remaining notes are on the crystal's structure and ground state.", "The ground state's two gaps alone don't show whether spin–orbit coupling has inverted the bands.", "Without spin–orbit coupling, the gap in r²SCAN+rVV10 of a compound of Pb, Bi or Po can be far wider than the real one, as it is in PbTe and Bi₂Te₃.", "With spin–orbit coupling a gap in r²SCAN+rVV10 is usually too narrow, unless the bands are inverted, so it needn't be nearer the real one than the gap without."], "caution": "Some of these results are doubtful; see the notes after them.", "values": {"host_band_gap_eV": 1.12, "stable_charges": [3, 2, 1, 0, -1], "further_charges_may_be_stable": true, "transition_levels": [{"charges": "+3/+2", "above_valence_band_eV": 0.13, "below_conduction_band_eV": 0.99}, {"charges": "+2/+1", "above_valence_band_eV": 0.36, "below_conduction_band_eV": 0.76}, {"charges": "+1/0", "above_valence_band_eV": 0.74, "below_conduction_band_eV": 0.38}, {"charges": "0/-1", "above_valence_band_eV": 0.96, "below_conduction_band_eV": 0.16}], "formation_energy_with_fermi_level_at_valence_band_top_eV": {"+3": 1.04, "+2": 1.18, "+1": 1.53, "0": 2.27, "-1": 3.24, "-2": 4.42, "-3": 5.86}, "formation_energy_with_fermi_level_in_mid_gap_eV": 2.1, "growth_for_these_energies": {"favours_the_defect": "most", "chemical_potentials_from_elements_at_0_K_eV": {"Bi": 0.0}, "in_equilibrium_with": ["elemental Bi"]}, "opposite_growth": {"chemical_potentials_from_elements_at_0_K_eV": {"Bi": -1.4}, "in_equilibrium_with": ["elemental Mg", "solid Ba₂MgBi₂ (structure by analogy)"], "adds_to_formation_energy_eV": 1.4}, "unpaired_electrons": {"+3": 0, "+2": 1, "+1": 0, "0": 1, "-1": 0}, "capture_of_a_carrier": {"charge_before": 0, "captures": "hole", "zero_phonon_line_eV": 0.74, "relaxation_energy_eV": 0.23, "mean_phonon_energy_meV": 17, "huang_rhys_factor": 13.5, "classical_barrier_to_nonradiative_capture_eV": 0.29, "emission_peak_if_radiative_eV": 0.51, "emission_width_at_300_K_eV": 0.26}}, "structure": {"cell": {"a": 4.864, "c": 8.247}, "sites": [["Ba", "1a", 0, 0, 0], ["Mg", "2d", "1/3", "2/3", 0.3778], ["Bi", "2d", "1/3", "2/3", 0.7357]], "relaxed_in": "r²SCAN+rVV10", "starting_structure": "a measured one from the Crystallography Open Database"}, "ground_state": {"method": "r²SCAN+rVV10", "program": "our DFT code", "energy_above_hull_meV_per_atom": 0, "magnetic_order": "none"}, "notes_on_the_results": {"notes": ["Aligned by the mean electrostatic potential, HSE06's valence-band top lies 0.15 eV below r²SCAN+rVV10's, and its conduction-band bottom level with r²SCAN+rVV10's, whose gap is 0.97 eV with the supercell's settings. These values leave out spin–orbit coupling, which narrows the ground state's gap by 0.59 eV. Unless it is said below, a deep level stays put while those edges move, so its depth changes by that edge's shift.", "At a charge of −1, it has 6 Mg at 3.01 to 3.08 Å, 2 Bi at 3.32 to 3.41 Å and 2 Ba at 3.91 to 4.02 Å. At a charge of 0, with one unpaired electron and 42% of the atoms' spin on one Bi, it has 6 Mg at 3.07 to 3.12 Å, 6 Bi at 3.38 to 3.73 Å and 2 Ba at 4.00 Å. At a charge of +1, it has 6 Mg at 3.13 Å, 6 Bi at 3.36 to 3.74 Å and 2 Ba at 4.07 Å. At a charge of +2, with one unpaired electron and 46% of the atoms' spin on one Bi, it has 6 Mg at 3.18 Å, 6 Bi at 3.36 to 3.56 Å and 2 Ba at 4.13 Å. At a charge of +3, it has 6 Mg at 3.24 Å, 6 Bi at 3.36 Å and 2 Ba at 4.16 Å.", "At a charge of 0 the defect can capture a hole from the valence-band top, which frees 0.74 eV. The atoms then move, by 3.9 amu^½ Å in mass-weighted distance, and give 0.23 eV to phonons, so the emission peaks at 0.51 eV. Of that relaxation, 0.05 eV is the correction for the cell's size, mostly for the ions' polarisation beyond it. The motion and its forces are only those within the cell. By the forces that set off that motion, the phonons' mean energy is 17 meV, and so the Huang–Rhys factor is 14. That makes the band 0.15 eV wide at half its height in the cold, and 0.26 eV at 300 K. The two states' parabolas cross 0.29 eV up, which is the classical barrier to capture without light. Any error in HSE06's gap passes into these energies. Stiff modes rule the phonons' mean energy, so the Huang–Rhys factor is a lower bound. In our tests in GaN, this method's emission peaks were 0.15 to 0.9 eV too low.", "That near the valence-band top, and at so high a charge, (+3/+2) may not lie in the gap at all, given the error of the correction for the cell's size. The search stops at a charge of +3, though the defect has more electrons to lose. So a level may be missing, and the formation energy too high where the Fermi level is low. Not every starting structure settled in the search for a distortion that traps an electron at a charge of +1, so a lower state at a charge of 0 may have been missed.", "These further numbers aren't settled. At a charge of 0 the search for a trapped electron found one that is bound by 0.50 eV, but its level reached the gap's other edge, where this method can't follow it. The distortion that traps the electron costs 0.25 eV, so that its light would peak at 0.37 eV.", "The size correction reaches 1.5 eV, so the energy at a charge of +3 is less sure. The level (+3/+2) lies inside r²SCAN's own valence band, and would leave the gap if it moved with that edge to HSE06's. The charges +2 and 0 are stable by 0.11 eV at most, which is within this method's error, so they may not all be stable. Each charge's spin was chosen in PBEsol, at a k-point that splits degenerate levels, so a higher one may be the true one. Only its likeliest places were calculated, so a lower one may have been missed. Only the nearest neighbours are listed, so longer bonds may be left out."]}, "run_times": {"this_property": ["Our DFT code, r²SCAN single point, 2 runs (5 atoms): 4 s (75 k-points) and 6 s (288 k-points) on 4 vCPUs (AMD EPYC).", "Our DFT code, r²SCAN single point with band energies, 4 runs (5 atoms): from 5 s (75 k-points, bands at 12 k-points) to 8 s (75 k-points, bands at 68 k-points) on 4 vCPUs (AMD EPYC), summing to 26 s.", "Our DFT code, HSE06 single point with band energies (5 atoms, 144 k-points, bands at 2 k-points): 38 s on 16 vCPUs (AMD EPYC).", "Our DFT code, r²SCAN DFPT Γ-point phonons, permittivity and Born charges with their ground state (5 atoms, 196 k-points, 847-point k-mesh for the density and further k-points of its own for the field's response): 57 s on 16 vCPUs (AMD EPYC).", "pydefect, finite-size charge corrections, 34 runs: 2 s each on 4 vCPUs, summing to 68 s.", "Its runs, timed or not, include those on the perfect crystal, and any on an element, but not those behind its hull of competing phases."]}}